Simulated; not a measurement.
{"formula": "SrAg2F8", "space_group": "I-4", "property": "band gap under pressure", "method": {"name": "r²SCAN, from cells of slightly less and more volume with the shape and atoms relaxed, at 0 K", "program": "dft", "known_error": "In our tests of r²SCAN on nine mostly stiff crystals without moments, the gap's dE/d ln V was on average 1.0 eV from the measured one and its dE/dP 7 meV per GPa, though a soft crystal's error per GPa can be many times that."}, "notes": ["The remaining notes are on the crystal's structure and ground state.", "In our tests on oxides and fluorides of Cu or Ag that is beyond divalent, the gap in r²SCAN was typically 45 to 65% narrower than HSE06's, which may itself be too wide."], "caution": "Some of these results are doubtful; see the notes after them.", "values": {"gap_slope_with_pressure_meV_per_GPa": -16.9, "gap_slope_with_log_volume_eV": 0.55, "least_direct_gap_slope_with_log_volume_eV": 0.55, "hydrostatic_bulk_modulus_GPa": 32.8}, "structure": {"cell": {"a": 9.477, "c": 7.019}, "sites": [["Ag", "8g", 0.1615, 0.2213, 0.618], ["Sr", "2a", 0, 0, 0], ["Sr", "2c", 0, 0.5, 0.25], ["F", "8g", 0.0217, 0.8359, 0.7089], ["F", "8g", 0.0435, 0.7674, 0.2894], ["F", "8g", 0.0939, 0.4021, 0.5458], ["F", "8g", 0.1557, 0.233, 0.014]], "relaxed_in": "r²SCAN", "starting_structure": "a guess, made by putting other elements into another crystal's structure, and relaxing or resizing it with learned potentials"}, "ground_state": {"method": "r²SCAN", "program": "dft", "energy_above_hull_meV_per_atom": 0, "band_gap_eV": 2.21, "magnetic_order": "none"}, "notes_on_the_results": {"notes": ["With 2% less and more volume (steps of 0.02 in ln V), and the shape and atoms relaxed, the pressure changes by +0.70 and −0.61 GPa, which is a bulk modulus of 32.8 GPa. Each 1% of volume changes a by 0.24% and c by 0.51%.", "The r²SCAN gap changes by −14 meV when squeezed and by +8 meV when stretched, so dE/d ln V is 0.55 eV and dE/dP is −16.9 meV per GPa. The two sides differ, so that slope is rough.", "The gap stays direct, so the least direct gap has nearly the same slope.", "A slope of under 1 eV in the volume is within the method's error, so even its sign is unsure."]}, "run_times": {"this_property": ["r²SCAN relaxation in a fixed cell, 5 runs (22 atoms, 160 k-points): from 11 s (1 step) to 29 s (4 steps) on 16 vCPUs (AMD EPYC), summing to 1.8 min.", "r²SCAN single point with band energies (22 atoms, 32 k-points, bands at 38 k-points): 13 s on 16 vCPUs (AMD EPYC).", "r²SCAN single point with band energies, 2 runs (22 atoms, 32 k-points, bands at 14 k-points): 20 to 21 s each on 4 vCPUs (AMD EPYC).", "Together these used 34 vCPU-minutes."]}}